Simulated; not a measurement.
{"formula": "CaLa2Fe3O9", "space_group": "Pnma", "property": "effective masses", "method": {"name": "r²SCAN+U without spin–orbit coupling or phonons, as the bare bands' conductivity masses, averaged over each edge's carriers at 300 K", "program": "The DFT code and BoltzTraP2 26.3.1", "known_error": "We have no test on magnets, whose masses depend strongly on the functional and the U."}, "notes": ["A carrier's mass is the harmonic mean over directions.", "The distance to the next band is the least at one k-point, among the states within 0.1 eV of the edge.", "The moments are held in their order, which a real crystal may have lost at 300 K. Another order, even of nearly the same energy, can halve or double a heavy mass.", "Values are capped at 50 mₑ. A heavier mass is only rough, and the interpolation's noise can make it far too light.", "These masses can depend strongly on the U, and with the same U two codes differed by a quarter in one of our tests. Real carriers in such a crystal may hop as small polarons, which are left out.", "Coordinates of k are in the reciprocal axes of the conventional cell.", "The remaining notes are on the crystal's structure and ground state.", "In our tests on oxides, the gap in r²SCAN with a U missed measured ones by 0.5 eV on average, and was about as often too wide as too narrow.", "r²SCAN+U can choose the wrong magnetic order, or give one to a crystal that really has none."], "caution": "Some of these results are doubtful; see the notes after them.", "structure": {"cell": {"a": 16.58, "b": 7.74, "c": 5.49}, "sites": [["Ca", "4c", 0.153, 0.25, 0.0056], ["La", "4c", 0.3224, 0.25, 0.49], ["La", "4c", 0.4927, 0.25, 0.0045], ["Fe", "4a", 0, 0, 0], ["Fe", "8d", 0.1692, 0.0018, 0.4949], ["O", "4c", 0.0025, 0.25, 0.9386], ["O", "4c", 0.1695, 0.25, 0.5774], ["O", "4c", 0.3432, 0.25, 0.9262], ["O", "8d", 0.0707, 0.0334, 0.2738], ["O", "8d", 0.0909, 0.5355, 0.7794], ["O", "8d", 0.2371, 0.0435, 0.206]], "relaxed_in": "r²SCAN+U (U = 2.5 eV on Fe)", "starting_structure": "a calculated one from the Materials Project"}, "values": {"electron_mass_mₑ": 0.9, "electron_masses_by_direction_mₑ": {"along b": 0.33, "along c": 3.5, "along a": "over 50"}, "electron_density_of_states_mass_mₑ": 1.9, "effective_density_of_conduction_states_at_300_K_per_cm3": 6.7e+19, "conduction_bottom_at": "zone-boundary point k = (0, 0.5, 0)", "distance_to_the_next_conduction_band_of_its_spin_eV": 0.43, "hole_mass_mₑ": 1.1, "hole_masses_by_direction_mₑ": {"along a": 0.7, "along c": 0.82, "along b": 28}, "hole_density_of_states_mass_mₑ": 2.1, "effective_density_of_valence_states_at_300_K_per_cm3": 7.9e+19, "valence_top_at": "zone-boundary point k = (0, 0.5, 0.5)", "distance_to_the_next_valence_band_of_its_spin_eV": 0.05}, "ground_state": {"method": "r²SCAN+U", "program": "dft", "energy_above_hull_meV_per_atom": 3, "magnetic_order": "antiferromagnetic"}, "notes_on_the_results": {"notes": ["Electrons, whose edge lies at the zone-boundary point k = (0, 0.5, 0): 0.33 mₑ along b, 3.48 along c and 1700 along a, with a harmonic mean of 0.90. Their density-of-states mass, with all bands and valleys, is 1.93 mₑ. At the edge's own wavevector, the next band of its spin lies 0.64 eV higher. Among the states within 0.1 eV of the edge, that vertical distance falls to about 0.43 eV.", "The gap of these bands, 0.18 eV, is well under HSE06's, 0.80, but HSE06 can overstate the gaps of such compounds, so either may be the nearer.", "The real crystal may be a metal, without these band edges.", "The remaining notes are on the crystal's structure and ground state.", "In its magnetic order, a distortion shifts atoms by up to 0.06 Å, which is averaged out in the structure that is given."]}, "run_times": {"this_property": ["r²SCAN+U single point with band energies, 10 runs (60 atoms, 60 k-points, spin-polarised): from 2.9 min (bands at 38 k-points) to 9.3 min (bands at 160 k-points) on 16 vCPUs, summing to 50 min.", "BoltzTraP2, band interpolation and Boltzmann transport (60 atoms, 16 bands, 696 irreducible k-points): 22 s on 4 vCPUs (Intel Xeon).", "Together these used 13 vCPU-hours."]}}